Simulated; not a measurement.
{"formula": "BaInAl", "space_group": "C2/m", "property": "optical response and colour of a metal", "method": {"name": "r²SCAN", "program": "dft", "known_error": "In our tests on 21 metals, its reflectance near 633 nm missed the measured one by 4 percentage points in the median, but by 19 to 28 in copper, TiN and AuAl₂, and in an earlier test by 38 in VN."}, "notes": ["The spectrum is that of independent particles, without local fields or spin–orbit coupling. The free electrons' damping isn't calculated, but taken as 0.1 eV. The transitions between bands are smeared by 0.1 eV, and their lifetimes, which would smooth peaks and dips, are left out.", "A reflectance is a flat surface's at normal incidence, and the colour is that of its mirror reflection in daylight. They and ε are means over polarisations. The film is free-standing and has that mean ε, and the sunlight is AM1.5G. The sphere is far smaller than the wavelength, and a value for a range is a mean over photon energy.", "The lowest plasmon is taken as the first energy at which ε₁ rises through zero with an ε₂ under 2, or under 5 if that zero is sharp. The strongest peak of energy loss can lie far higher. Over 8 eV ε₁ often grazes zero, so the plasmon can be many eV wide, and another zero could have counted. Its energy hasn't been tested against measurement."], "values": {"unscreened_plasma_energy_of_free_electrons_eV": 2.03, "least_unscreened_plasma_energy_over_polarisations_eV": 1.59, "polarisation_of_plasmon_and_onset": "in the direction in which the crystal conducts best", "lowest_plasmon_eV": 10.75, "interband_onset_eV": null, "reflectance_percent": {"450 nm": 61, "550 nm": 58, "633 nm": 58, "650 nm": 57}, "permittivity_at_633_nm": {"ε1": 4.5, "ε2": 29}, "interband_ε2": {"0.5 eV": 24, "0.75 eV": 21, "1 eV": 24, "1.25 eV": 28, "1.5 eV": 31, "2 eV": 29, "3 eV": 16, "5 eV": 3.7}, "colour_CIELAB": {"L*": 81, "a*": 1, "b*": -3, "C*": 3}, "sunlight_absorbed_by_an_opaque_piece_percent": 43, "daylight_through_a_10_nm_film_percent": 16, "width_of_hyperbolic_range_eV": 0.0, "absorption_of_a_small_sphere_in_water_um2_per_um3": {"400 to 700 nm": 11, "700 to 1350 nm": 3.4}, "mean_interband_ε2_from_800_to_2500_nm": 25}, "structure": {"cell": {"a": 11.757, "b": 5.106, "c": 8.259, "beta": 133.55}, "sites": [["Ba", "4i", 0.2484, 0, 0.1923], ["In", "4i", 0.4224, 0, 0.7551], ["Al", "4i", 0.0697, 0, 0.4183]], "relaxed_in": "r²SCAN", "starting_structure": "a calculated one from the Alexandria database"}, "ground_state": {"method": "r²SCAN", "program": "dft", "energy_above_hull_meV_per_atom": 10, "magnetic_order": "none"}, "notes_on_the_results": {"notes": ["The free electrons' plasma energy is 2.03 eV (2.5 along b, 1.9 at 7° from c and 1.6 nearly perpendicular to the bc plane). The plasmon is given for light polarised in the direction in which the crystal conducts best. That polarisation's ε₁ first rises through zero at 0.38 eV, but with an ε₂ of 48 that is too damped to count as a plasmon. The lowest zero that is sharp, or has little loss, is the plasmon at 10.75 eV.", "Up to 8 eV, the mean ε₂ of the transitions between bands has a local peak of 32 at 1.6 eV. For light polarised in the direction in which the crystal conducts best, the ε₂ of the transitions between bands is already over 1 at 0.3 eV, the lowest energy that is looked at, so no onset is given. A clear window, in which it stays under 1 just above the plasmon, is looked for only where the plasmon lies under 5 eV.", "At 633 nm, depending on the polarisation, the reflectance runs from 56 to 58%, a contrast of 2 points.", "The absorption of a small sphere of it in water has no strong, clear peak between 0.5 and 5 eV, but rises to 147 μm² per μm³ by 5 eV. The sphere's plasmon needs ε₁ near −3.5 and a small ε₂.", "From 2.02 eV to 2.32 eV, ε₁ is negative for one polarisation and positive for another, and that is the widest of several such stretches. But to count as hyperbolic it has to be larger in size than ε₂ in both, and no such range is 0.05 eV wide. Within that stretch it comes nearest at 2.14 eV, where ε is −1.7 + 26i at 14° from a and 1.8 + 26i at 57° from c."]}, "run_times": {"this_property": ["r²SCAN single point with independent-particle optics (6 atoms, 360 k-points, 86 bands, k·p interpolation between the k-points): 91 s on 4 vCPUs (AMD EPYC)."]}}